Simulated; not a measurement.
{"formula": "HfMoSn4", "space_group": "I4/mcm", "property": "plasma frequency and Fermi velocity", "method": {"name": "r²SCAN", "program": "The DFT code and BoltzTraP2 26.3.1", "known_error": "In our tests on 28 metals, its plasma frequencies missed the measured ones by 13% in the median and were mostly too high, most of all in the magnets Fe and FeSn, at 1.7 and 2.6 times the measured."}, "notes": ["BoltzTraP2 interpolated the bands from 187 irreducible k-points. The sums over the Fermi surface are at 300 K, without spin–orbit coupling. The plasma frequency is Drude's, unscreened. All electrons are taken to have one mean free path λ, which isn't calculated. Correlations that make electrons heavier are left out.", "The remaining notes are on the crystal's structure and ground state.", "r²SCAN puts grey tin, the reference for Sn, about 0.1 eV per atom too far below white tin, the metal (against the real difference in Mehl et al., arXiv:2010.07168). So a metal's formation energy can be about 0.1 eV too high for each Sn atom, as our fit to measured intermetallics also finds, with a wide scatter. That changes its energy above the hull only where elemental Sn is a competing phase."], "structure": {"cell": {"a": 6.901, "c": 11.418}, "sites": [["Hf", "4c", 0, 0, 0], ["Mo", "4a", 0, 0, 0.25], ["Sn", "16l", 0.1525, 0.6525, 0.1381]], "relaxed_in": "r²SCAN", "starting_structure": "a calculated one from the Alexandria database"}, "values": {"plasma_frequency_eV": 2.66, "rms_fermi_velocity_1e5_m_per_s": 6.33, "resistivity_times_mean_free_path_1e-16_ohm_m2": 46.1, "lowest_plasma_frequency_eV": 2.65, "highest_plasma_frequency_eV": 2.7, "resistivity_times_mean_free_path_along_best_axis_1e-16_ohm_m2": 44.5, "resistivity_times_mean_free_path_along_worst_axis_1e-16_ohm_m2": 47.0}, "ground_state": {"method": "r²SCAN", "program": "dft", "energy_above_hull_meV_per_atom": 27, "magnetic_order": "none"}, "notes_on_the_results": {"notes": ["The plasma frequency is 2.65 eV in the ab plane and 2.70 along c, with a root mean square of 2.66. On their own k-mesh, these sums have 0.15 states per eV and atom at the Fermi level.", "The resistivity times λ is 47.0 × 10⁻¹⁶ Ω m² in the ab plane and 44.5 along c, with a harmonic mean of 46.1."]}, "run_times": {"this_property": ["r²SCAN single point with band energies (12 atoms, 200 k-points, bands at 34 k-points): 29 s on 4 vCPUs (Intel Xeon).", "r²SCAN single point with band energies, 4 runs (12 atoms, 200 k-points): from 14 s (bands at 84 k-points) to 46 s (bands at 320 k-points) on 16 vCPUs (Intel Xeon), summing to 2.1 min.", "BoltzTraP2, band interpolation and Boltzmann transport, 3 runs (12 atoms, 7 bands): from 3 s (34 irreducible k-points) to 4 s (187 irreducible k-points) on 4 vCPUs (AMD EPYC), summing to 10 s.", "Together these used 36 vCPU-minutes."]}}